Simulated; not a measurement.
{"formula": "Na2Ba3PaS6", "space_group": "C2/m", "property": "Bader charges", "method": {"name": "r²SCAN+rVV10, with Bader's analysis of the density", "program": "our DFT code", "known_error": "In our tests on over 100 crystals, our DFT code's and VASP's mean charges of an element differed by 0.01 e in the median, and by about 0.3 e at most, in perchlorates, where our DFT code's match a calculation with all the electrons."}, "notes": ["A Bader charge is not an oxidation state: in a salt it's usually smaller, and in an alloy it also counts how the atoms share the space.", "Our own script averages the atoms' charges, and gives any maximum of the density on a bond between two like atoms of a non-metal or metalloid to those atoms.", "The values leave out spin–orbit coupling.", "The remaining notes are on the crystal's structure and ground state.", "Few compounds of Pa have been made, so a missing competing phase is likelier than usual.", "A partly filled 5f shell has several states in r²SCAN, and a calculation can end in one that is up to 0.1 eV per atom above the lowest, with another gap and another ranking of the magnetic orders.", "r²SCAN puts the filled 5f levels of protactinium too high and the empty ones too low, so the real gap may be much wider than r²SCAN's.", "With spin–orbit coupling a gap in r²SCAN+rVV10 is usually too narrow, so it needn't be nearer the real one than the gap without.", "r²SCAN+rVV10 can choose the wrong magnetic order, or give one to a crystal that really has none."], "caution": "The crystal's structure or ground state is in some doubt; see the notes after the results.", "structure": {"cell": {"a": 7.455, "b": 12.897, "c": 7.372, "beta": 109.26}, "sites": [["Na", "4g", 0, 0.165, 0], ["Ba", "2c", 0, 0, 0.5], ["Ba", "4h", 0, 0.3258, 0.5], ["Pa", "2b", 0, 0.5, 0], ["S", "4i", 0.2696, 0, 0.2299], ["S", "8j", 0.2298, 0.345, 0.2222]], "relaxed_in": "r²SCAN+rVV10", "starting_structure": "a calculated one from the Alexandria database"}, "values": {"mean_charges_e": {"Na": 0.87, "Ba": 1.44, "Pa": 2.26, "S": -1.39}, "mean_basin_volumes_Å3": {"Na": 10.0, "Ba": 26.9, "Pa": 20.9, "S": 35.5}}, "ground_state": {"method": "r²SCAN+rVV10", "program": "our DFT code", "energy_above_hull_meV_per_atom": 50, "magnetic_order": "ferromagnetic", "kind_of_order_is_decided_in_this_method": false}, "notes_on_the_results": {"notes": ["The remaining notes are on the crystal's structure and ground state.", "The ground state's moments on protactinium are the spins alone, without the orbital moments that spin–orbit coupling brings. The real moments on protactinium, and their order, may be quite different, or they may vanish.", "The magnetic order is undecided, since the lowest states are too close to rank with confidence. The spins lie 7.4 Å or more apart and hardly couple, so they would be paramagnetic at all but the lowest temperatures.", "The gap depends on the order: in r²SCAN+rVV10 and on the same k-points, another state, with opposed spins and no net moment, has a gap that is 0.06 eV wider."]}, "run_times": {"this_property": ["Our DFT code, r²SCAN+rVV10 single point with Bader charges (12 atoms, 180 k-points, spin-polarised): 63 s on 16 vCPUs (Intel Xeon)."]}}